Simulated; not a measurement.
{"formula": "Zn3GaRhO6", "space_group": "R3m", "property": "lattice thermal conductivity", "of": {"temperature_K": 600}, "method": {"name": "the phonons' Boltzmann equation with three-phonon, four-phonon and isotope scattering, and wave-like tunnelling between branches, on forces from r²SCAN", "program": "The DFT code, phono3py 4.13 and FourPhonon 1.3, with our own scripts for the force constants", "known_error": "In our test of r²SCAN near 300 K on 44 crystals that are bonded in three dimensions, it lay typically 13% above single crystals' measured values and 50% above polycrystals', and one in ten was off by a factor of 2."}, "notes": ["The conductivity is a mean over directions, for the perfect lattice as it is at 0 K, whether or not that survives to this temperature.", "The force constants were fitted to the forces in 128 randomly displaced supercells, with Born charges found by perturbation theory with r²SCAN.", "The strongest bonds set the cubic forces' share, which says little of a loosely held atom.", "The carriers' medians are weighted by the heat that each mode carries, and that of the free path needn't be the product of the other two. These medians follow whichever modes still carry the heat, so more scattering can raise them.", "The carriers' speed along a direction is only its part that way, and the figures that name no direction are of the mean.", "Branches are counted from the lowest at each wavevector.", "The phonons' mesh has 867 wavevectors, and a listed mode's share of the heat is that of all its equivalent wavevectors together. The modes nearest Γ also stand for the longer waves that the mesh misses, so their shares, and those of the lowest frequencies, depend on the mesh.", "Tunnelling between branches is in the conductivity, and is left out of the shares of the heat and of the medians.", "The crystal is taken as perfectly ordered, and any mixing of its elements on one kind of site, as in a solid solution, would usually lower the conductivity, and greatly if their masses differ widely.", "An element's sites are numbered in the order in which the structure lists them.", "Wavevectors q are in the reciprocal axes of the conventional cell.", "The remaining notes are on the crystal's structure and ground state.", "The gap of an oxide of Zn, Cd, In or tetravalent Sn in r²SCAN is often half the real one."], "structure": {"cell": {"a": 3.224, "c": 41.029}, "sites": [["Zn", "3a", 0, 0, 0], ["Zn", "3a", 0, 0, 0.1286], ["Zn", "3a", 0, 0, 0.5258], ["Ga", "3a", 0, 0, 0.3976], ["Rh", "3a", 0, 0, 0.2629], ["O", "3a", 0, 0, 0.0644], ["O", "3a", 0, 0, 0.1766], ["O", "3a", 0, 0, 0.3493], ["O", "3a", 0, 0, 0.4461], ["O", "3a", 0, 0, 0.5735], ["O", "3a", 0, 0, 0.9524]], "relaxed_in": "r²SCAN", "starting_structure": "a calculated one, made by putting other elements into a structure from the Materials Project or the Crystallography Open Database and relaxing it with the learned potential PET-OMat"}, "values": {"conductivity_W_per_m_K": 13, "conductivity_by_axis_W_per_m_K": {"a": 17, "b": 17, "c": 5.8}, "isotopically_pure_conductivity_W_per_m_K": 14, "conductivity_in_100_nm_grains_W_per_m_K": 9.1, "conductivity_by_axis_within_one_100_nm_grain_W_per_m_K": {"a": 12, "b": 12, "c": 3.2}, "frequency_below_which_heat_is_carried_in_100_nm_grains_cm-1": {"50%": 110, "90%": 223}, "percent_of_heat_by_the_lowest_three_branches_in_100_nm_grains": 35, "lattice_thermal_diffusivity_mm2_per_s": 3.8, "isochoric_heat_capacity_MJ_per_m3_K": 3.44, "heat_carriers": {"median_free_path_nm": 29, "median_speed_km_per_s": 3.1, "median_lifetime_ps": 9.3, "percent_of_heat_capacity_that_carries_half_the_heat": 2.2}, "heat_carriers_along_the_best_direction": {"median_speed_km_per_s": 2.5, "median_lifetime_ps": 8.1, "percent_of_heat_capacity_that_carries_half_the_heat": 1.7}, "heat_carriers_along_the_worst_direction": {"median_speed_km_per_s": 2.5, "median_lifetime_ps": 20, "percent_of_heat_capacity_that_carries_half_the_heat": 0.16}, "frequency_below_which_heat_is_carried_cm-1": {"50%": 90, "90%": 203}, "percent_of_heat_by_frequency_cm-1": {"0 to 25": 5, "25 to 50": 17, "50 to 75": 17, "75 to 100": 17, "100 to 125": 11, "125 to 150": 9, "150 to 175": 6, "175 to 200": 6, "200 to 225": 4, "225 to 250": 2, "over 250": 5}, "percent_of_heat_by_branch": {"1": 18, "2": 15, "3": 12, "4": 6, "5": 10, "6": 5, "7 to 33": 35}, "modes_that_carry_the_most_heat": [{"branch": 3, "at": "q = (1/17, 0, 0)", "equivalent_wavevectors": 6, "frequency_cm-1": 47, "speed_km_per_s": 6.5, "lifetime_ps": 51, "percent_of_heat": 6.4}, {"branch": 2, "at": "q = (1/17, 0, 0)", "equivalent_wavevectors": 6, "frequency_cm-1": 21, "speed_km_per_s": 2.9, "lifetime_ps": 99, "percent_of_heat": 2.4}, {"branch": 5, "at": "q = (0, 0, 1)", "equivalent_wavevectors": 2, "frequency_cm-1": 54, "speed_km_per_s": 6.5, "lifetime_ps": 30, "percent_of_heat": 1.8}, {"branch": 1, "at": "q = (1/17, 0, 0)", "equivalent_wavevectors": 6, "frequency_cm-1": 16, "speed_km_per_s": 2.8, "lifetime_ps": 76, "percent_of_heat": 1.7}, {"branch": 5, "at": "q = (1/17, 0, 1)", "equivalent_wavevectors": 6, "frequency_cm-1": 66, "speed_km_per_s": 5.6, "lifetime_ps": 18, "percent_of_heat": 1.7}, {"branch": 5, "at": "q = (0, 1/17, 1)", "equivalent_wavevectors": 6, "frequency_cm-1": 65, "speed_km_per_s": 5.6, "lifetime_ps": 18, "percent_of_heat": 1.7}, {"branch": 6, "at": "q = (1/17, 1/17, 1)", "equivalent_wavevectors": 12, "frequency_cm-1": 90, "speed_km_per_s": 5.5, "lifetime_ps": 11, "percent_of_heat": 1.6}, {"branch": 2, "at": "q = (0, 1/17, 1)", "equivalent_wavevectors": 6, "frequency_cm-1": 37, "speed_km_per_s": 3.4, "lifetime_ps": 38, "percent_of_heat": 1.4}], "heat_capacity_weighted_anharmonic_linewidth_percent_of_frequency": 2.3, "cubic_forces_at_classical_thermal_displacements_percent_of_harmonic": 24, "four_phonon_percent_of_heat_carrying_phonons_scattering": 15, "tunnelling_percent_of_conductivity": 3}, "ground_state": {"method": "r²SCAN", "program": "dft", "energy_above_hull_meV_per_atom": 32, "magnetic_order": "none"}, "notes_on_the_results": {"notes": ["The conductivity would be 19% higher without four-phonon scattering, and 2% lower in the relaxation-time approximation.", "Our own correction for the longest sound waves, which phono3py's mesh samples poorly, gives 9% of the conductivity.", "The grains' walls are taken to scatter every phonon. The conductivity in grains includes 0.35 W/(m K) of tunnelling, which was calculated again with the walls' scattering added to the modes' widths. The values by axis within one grain include tunnelling.", "By the fitted force constants, the lowest optical mode at Γ is 51 cm⁻¹, moving the atoms mostly perpendicular to c, with 47% of its kinetic energy on Rh, 20% on Zn (11% on Zn2), 20% on O and 13% on Ga; and the lowest mode of the waves that double the cell, at q = (0, 0, 3/2), is 28 cm⁻¹, moving the atoms mostly perpendicular to c, with 51% of its kinetic energy on Zn (23% on Zn1 and 22% on Zn2), 25% on Ga and 19% on O. Under 40 cm⁻¹ the fit can be off by tens of cm⁻¹, and can hide a weak instability. A mode can be low because its atoms are heavy, so these shares needn't show which atom is held most loosely.", "A separate calculation of its harmonic spectrum, by frozen waves, found no imaginary mode at its own wavevectors."]}, "run_times": {"this_property": ["Drawing of randomly displaced supercells: 2 s on 4 vCPUs (AMD EPYC).", "r²SCAN single point, 102 runs: from 8 s (55 atoms, 12 k-points) to 21 s (55 atoms, 20 k-points) on 16 vCPUs (AMD EPYC), summing to 21 min.", "r²SCAN single point, 30 runs (33 atoms): from 22 s to 34 s (both of those: 20 k-points) on 4 vCPUs, summing to 14 min.", "r²SCAN DFPT permittivity and Born charges with their ground state (11 atoms, 200 k-points, further k-points of its own for the field's response): 30 s on 16 vCPUs (AMD EPYC).", "phono3py and FourPhonon, phonon Boltzmann transport with three-phonon scattering and randomly sampled four-phonon processes, after a fit of force constants to given forces (11 atoms, 867 three-phonon q-points): 4.1 min on 16 vCPUs (AMD EPYC).", "Together these used 7.8 vCPU-hours."]}}